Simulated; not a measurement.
{"formula": "Cu2(PO4)F", "space_group": "C2/c", "property": "band gap and magnetic moments under pressure", "method": {"name": "r²SCAN, from cells of slightly less and more volume with the shape and atoms relaxed, at 0 K", "program": "dft", "known_error": "In our tests of r²SCAN on nine mostly stiff crystals without moments, the gap's dE/d ln V was on average 1.0 eV from the measured one and its dE/dP 7 meV per GPa, though a soft crystal's error per GPa can be many times that, and those tests say nothing of a magnet's slopes."}, "notes": ["The remaining notes are on the crystal's structure and ground state.", "r²SCAN can choose the wrong magnetic order, or give one to a crystal that really has none."], "caution": "Some of these results are doubtful; see the notes after them.", "values": {"gap_slope_with_pressure_meV_per_GPa": -6.0, "gap_slope_with_log_volume_eV": 0.77, "least_direct_gap_slope_with_log_volume_eV": 0.87, "log_moment_slope_with_log_volume": 0.02, "hydrostatic_bulk_modulus_GPa": 130}, "structure": {"cell": {"a": 12.71, "b": 6.179, "c": 10.051, "beta": 119.2}, "sites": [["Cu", "8f", 0.0618, 0.2422, 0.0026], ["Cu", "8f", 0.1524, 0.3832, 0.3489], ["P", "8f", 0.1717, 0.1082, 0.8013], ["O", "8f", 0.0769, 0.0738, 0.6349], ["O", "8f", 0.137, 0.3046, 0.8679], ["O", "8f", 0.1824, 0.0853, 0.402], ["O", "8f", 0.2041, 0.3466, 0.1889], ["F", "8f", 0.0256, 0.3794, 0.4042]], "relaxed_in": "r²SCAN", "starting_structure": "a measured one from the Crystallography Open Database"}, "ground_state": {"method": "r²SCAN", "program": "dft", "energy_above_hull_meV_per_atom": 0, "band_gap_eV": 1.16, "magnetic_order": "antiferromagnetic"}, "notes_on_the_results": {"notes": ["With 2% less and more volume (steps of 0.02 in ln V), and the shape and atoms relaxed, in the same magnetic order, the pressure changes by +2.77 and −2.43 GPa, which is a bulk modulus of 130 GPa. Each 1% of volume changes a by 0.27%, b by 0.25% and c by 0.43%, and the angles too.", "The r²SCAN gap changes by −14 meV when squeezed and by +17 meV when stretched, so dE/d ln V is 0.77 eV and dE/dP is −6.0 meV per GPa.", "The least direct gap changes by −16 meV when squeezed and by +18 meV when stretched, so its dE/d ln V is 0.87 eV and its dE/dP is −6.7 meV per GPa.", "The integral of the spin density's size, which is 0.23 μB per atom, changes by −0.04% when squeezed and by +0.05% when stretched, so d ln m/d ln V is 0.02.", "A slope of under 1 eV in the volume is within the method's error, so even its sign is unsure.", "The remaining notes are on the crystal's structure and ground state.", "Without a U, the gap in r²SCAN of a compound with moments on an open d shell can be several times too narrow."]}, "run_times": {"this_property": ["r²SCAN relaxation in a fixed cell, 9 runs (64 atoms, 60 k-points, spin-polarised): from 2.7 min (2 steps) to 7.4 min (5 steps) on 16 vCPUs (AMD EPYC), summing to 48 min.", "r²SCAN single point with band energies, 3 runs (64 atoms, 60 k-points, spin-polarised): from 1.9 min to 2.5 min (both of those: bands at 51 k-points) on 16 vCPUs (AMD EPYC), summing to 6.7 min.", "Together these used 14 vCPU-hours."]}}